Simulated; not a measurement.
{"material": "amorphous SiO₂/largely crystalline HfO₂ with an oxide layer of 50% Li and 50% Sr", "family": "dipole layers between amorphous silica and largely crystalline hafnia", "design": {"dopant": "Sr", "codopant": "Li", "share": 50}, "added_cations_1e14_per_cm2": {"Li": 3.63, "Sr": 3.63}, "method": "Learned potentials made this structure. NEP89 quenched the two films, and PET-MAD relaxed them, and then, with every mass set to 25 u, melted the middle of the stack at 5000 K, held it at 3200 K for 4.5 ps, cooled it to 1400 K in 9 ps and then to 100 K, and relaxed it. r²SCAN at 500 eV (PAW, Γ point, dipole correction) then relaxed it for up to 12 steps, towards 0.12 eV/Å. Atoms tagged 0 stayed where the potentials put them, and those tagged 2 moved as one body. The undoped stacks' and crystalline oxides' values were calculated beforehand in the DFT code, with the same PAW files. A threshold shift is the vacuum step of a blank, which is the same stack with a layer of HfO₂, less this stack's.", "check_against_measurements": "This method missed its check: for six elements, differences between mean shifts were 0.32 V off, where 0.25 was allowed and predicting no change gives 0.44. That supports a large change's direction, and not its size. The other quantities are unchecked. No measured shift was compared for Li. Measured with Sr alone, in other stacks: the most negative of five caps of unknown dose (Kirsch et al., Applied Physics Letters, 2008), whose shifts were 0.25 to 0.6 V in size (Sivasubramani et al., VLSI Symposium 2007).", "limits": "There is no silicon channel, gate metal or fixed charge, and the layer was put at the interface by hand. The potentials have no explicit long-range electrostatics. PET-MAD's energies favour large dipoles more than r²SCAN's do, so it probably exaggerates differences between layers. The slab's free faces can set its gap. The melt's height is fixed by an assumed volume for each oxide, which the added thickness mostly repeats.", "note": "This is one small glass. Its step scatters from glass to glass by 0.6 to 1.2 V, depending on the layer, so only the mean of many is a prediction. A state's shares are as the DFT code divides it among the atoms, and another division would give other shares.", "zero_of_the_shifts": "The blank only adds HfO₂ to HfO₂, which should shift nothing, yet its vacuum step lies 0.26 ± 0.05 V from that of the stack with no layer, for an unknown cause. So the zero of these shifts is unsure by about that much, and those from the blank were mostly more negative than the measured ones.", "threshold_shift_of_all_cells_V": {"mean": -0.884, "standard_error": 0.082, "cells": 128, "mean_from_the_stack_with_no_layer": -0.619}, "r2SCAN": {"vacuum_step_hafnia_less_silica_eV": -0.665, "slab_gap_eV": 4.487, "highest_filled_state_shares": {"O": 0.95, "Si": 0.01, "Hf": 0.03, "Sr": 0.0, "Li": 0.0}, "lowest_empty_state_shares": {"O": 0.4, "Si": 0.0, "Hf": 0.6, "Sr": 0.0, "Li": 0.0}, "threshold_shift_V": -0.251, "largest_force_left_eV_per_angstrom": 0.255, "dopants": {"Li": {"effective_coordination_number": 2.54, "oxygen_bond_angstrom": 1.924, "share_of_its_oxygens_on_Si": 1.0, "share_of_its_oxygens_on_Hf": 0.0}, "Sr": {"effective_coordination_number": 5.72, "oxygen_bond_angstrom": 2.575, "share_of_its_oxygens_on_Si": 0.73, "share_of_its_oxygens_on_Hf": 0.55}}, "Si_O_Si_bridges": 40, "oxygens_on_one_Si": 16, "O_O_bonds": 0}, "structure_from_the_learned_potentials": {"cell_angstrom": [10.5, 10.5, 29.0], "elements": "O O O O O O O O O O Si O O Si O Si O Si Si Si O O Si O Si Si O O O O O O O O O Si Si Si Si O O O O Si Si Si Si O O O O O O Si O Si Si Si O Si Si O O O Si O O O O O O O O O Hf O O Hf O O O O Hf Hf O Hf Hf O O O O O O O Hf Hf Hf O O O Hf O O O O Hf O O O O O Hf Hf O O O O Hf O O O Hf Hf O O Hf Hf O O O Hf O Hf O O Hf Hf O Hf O Hf O O O O O Sr Sr O Li O Li Li O Sr Li Sr O", "tags": "11111101011001100110110011000111111010000000110010101101010001010100000021221212222211112112111112211221111222121222221121212211222221111121221111111111111111", "positions_angstrom": [[2.243, 4.839, 12.604], [3.767, 5.942, 10.74], [9.41, 10.055, 11.265], [1.239, 0.523, 10.472], [9.74, 4.307, 11.158], [3.083, 2.54, 13.677], [4.453, 9.65, 7.193], [4.32, 10.252, 17.904], [8.537, 1.467, 6.744], [8.818, 6.474, 11.373], [2.477, 6.21, 11.723], [7.376, 3.233, 5.431], [0.946, 4.693, 7.433], [3.884, 1.712, 12.489], [6.088, 0.275, 11.106], [6.876, 3.673, 9.355], [5.668, 2.308, 6.956], [6.656, 1.276, 12.377], [1.681, 2.07, 10.717], [7.638, 4.477, 6.472], [7.204, 4.484, 10.697], [7.065, 2.082, 9.7], [7.037, 1.801, 6.217], [3.736, 7.984, 9.252], [2.052, 3.839, 16.152], [10.349, 10.241, 10.02], [4.227, 7.091, 6.845], [0.634, 2.072, 7.025], [2.06, 8.692, 7.326], [2.781, 7.418, 12.717], [5.404, 2.299, 12.546], [1.074, 6.315, 10.787], [6.574, 0.207, 13.555], [0.968, 2.549, 12.162], [10.021, 7.67, 19.792], [10.15, 5.696, 7.457], [8.317, 4.88, 11.855], [1.544, 3.213, 7.762], [5.978, 0.838, 9.604], [6.539, 0.26, 5.84], [0.088, 8.867, 9.159], [5.784, 6.479, 8.822], [7.687, 3.846, 7.97], [4.573, 2.698, 8.082], [1.163, 8.662, 16.114], [4.806, 7.029, 10.063], [0.469, 8.68, 7.577], [9.09, 5.178, 6.332], [5.696, 7.804, 11.132], [5.279, 3.87, 8.997], [8.109, 1.872, 12.353], [10.352, 9.984, 6.801], [3.242, 2.186, 11.088], [6.465, 10.054, 15.042], [9.738, 0.863, 8.931], [1.78, 3.475, 13.293], [5.798, 6.813, 7.214], [10.075, 5.789, 10.503], [4.536, 1.378, 9.038], [9.944, 0.983, 7.331], [3.575, 8.362, 7.663], [8.025, 4.699, 13.374], [6.461, 5.6, 6.386], [3.704, 0.158, 12.816], [6.073, 9.755, 7.056], [5.158, 9.144, 15.011], [9.519, 5.755, 8.95], [6.605, 8.215, 6.904], [3.15, 3.108, 7.422], [6.627, 10.364, 8.472], [1.504, 2.949, 9.35], [10.481, 7.232, 7.06], [4.558, 1.176, 21.751], [8.245, 7.037, 18.186], [1.055, 7.897, 23.141], [1.053, 9.151, 21.558], [6.277, 2.479, 19.758], [6.304, 5.312, 22.04], [9.817, 10.256, 19.823], [1.058, 6.426, 21.753], [6.304, 3.938, 23.511], [8.052, 9.153, 21.558], [9.805, 5.314, 22.041], [4.557, 2.645, 23.142], [4.583, 2.189, 18.015], [1.106, 3.74, 19.427], [9.736, 0.735, 17.705], [9.784, 4.47, 19.791], [8.055, 6.428, 21.751], [6.368, 5.032, 19.921], [3.138, 5.001, 15.897], [1.058, 3.9, 21.561], [2.673, 7.744, 19.287], [6.275, 10.242, 19.786], [2.977, 6.166, 17.892], [0.986, 8.889, 19.534], [2.793, 1.215, 18.384], [2.807, 1.498, 23.568], [2.805, 3.939, 23.519], [0.946, 9.69, 17.5], [7.921, 3.668, 19.375], [9.8, 1.499, 23.568], [2.807, 6.749, 23.569], [8.323, 9.583, 17.708], [6.286, 7.738, 19.549], [6.345, 6.202, 18.052], [1.066, 3.716, 14.757], [6.304, 9.189, 23.516], [8.056, 1.181, 21.742], [4.555, 6.428, 21.749], [2.676, 10.305, 19.902], [9.803, 0.063, 22.042], [4.634, 3.649, 19.488], [6.304, 6.747, 23.568], [9.805, 6.749, 23.567], [4.561, 9.152, 21.556], [4.552, 3.9, 21.56], [2.805, 0.063, 22.041], [6.793, 6.724, 16.072], [0.716, 1.897, 18.58], [1.054, 1.176, 21.758], [4.53, 8.799, 19.298], [4.557, 7.897, 23.14], [10.25, 7.901, 15.849], [2.805, 9.19, 23.51], [8.055, 2.647, 23.137], [6.212, 1.012, 18.238], [2.86, 2.582, 19.793], [8.055, 3.905, 21.555], [6.31, 1.496, 23.565], [8.054, 7.898, 23.142], [9.804, 3.941, 23.512], [6.307, 0.06, 22.04], [4.627, 4.954, 18.005], [8.203, 1.868, 18.322], [8.364, 7.923, 16.393], [8.234, 8.592, 19.532], [6.34, 0.739, 16.157], [1.055, 2.649, 23.145], [7.904, 9.306, 15.026], [2.806, 5.311, 22.045], [9.8, 9.19, 23.513], [2.693, 5.107, 19.783], [1.332, 4.53, 17.509], [9.611, 1.38, 15.885], [1.58, 9.603, 14.867], [4.376, 6.915, 14.893], [3.594, 0.498, 15.314], [7.501, 4.45, 17.617], [5.014, 9.327, 12.072], [4.63, 7.397, 17.705], [7.563, 7.905, 11.054], [2.406, 9.162, 13.14], [2.247, 7.537, 16.5], [9.58, 0.196, 13.705], [8.794, 1.766, 10.659], [8.497, 3.602, 15.476], [2.43, 2.303, 16.554]]}, "structure_after_r2SCAN": {"cell_angstrom": [10.5, 10.5, 29.0], "elements": "O O O O O O O O O O Si O O Si O Si O Si Si Si O O Si O Si Si O O O O O O O O O Si Si Si Si O O O O Si Si Si Si O O O O O O Si O Si Si Si O Si Si O O O Si O O O O O O O O O Hf O O Hf O O O O Hf Hf O Hf Hf O O O O O O O Hf Hf Hf O O O Hf O O O O Hf O O O O O Hf Hf O O O O Hf O O O Hf Hf O O Hf Hf O O O Hf O Hf O O Hf Hf O Hf O Hf O O O O O Sr Sr O Li O Li Li O Sr Li Sr O", "tags": "11111101011001100110110011000111111010000000110010101101010001010100000021221212222211112112111112211221111222121222221121212211222221111121221111111111111111", "positions_angstrom": [[2.102, 4.522, 12.514], [3.618, 5.714, 10.537], [9.605, 10.222, 11.319], [1.426, 0.393, 10.159], [9.62, 4.23, 11.174], [2.748, 2.173, 13.606], [4.453, 9.65, 7.193], [3.762, 9.256, 17.545], [8.537, 1.467, 6.744], [8.792, 6.444, 11.384], [2.389, 5.892, 11.618], [7.376, 3.233, 5.431], [0.946, 4.693, 7.433], [3.674, 1.369, 12.507], [5.998, 0.195, 11.057], [6.876, 3.673, 9.355], [5.668, 2.308, 6.956], [6.478, 0.883, 12.487], [1.738, 1.916, 10.562], [7.638, 4.477, 6.472], [7.135, 4.543, 10.69], [7.042, 2.096, 9.754], [7.037, 1.801, 6.217], [3.736, 7.984, 9.252], [1.463, 3.042, 15.871], [10.419, 10.267, 9.971], [4.227, 7.091, 6.845], [0.634, 2.072, 7.025], [2.06, 8.692, 7.326], [2.727, 7.06, 12.629], [5.188, 1.786, 12.921], [1.011, 6.138, 10.734], [6.536, -0.461, 13.348], [0.796, 2.307, 11.863], [9.567, 6.601, 19.361], [10.15, 5.696, 7.457], [8.233, 4.877, 11.876], [1.544, 3.213, 7.762], [5.978, 0.838, 9.604], [6.539, 0.26, 5.84], [0.088, 8.867, 9.159], [5.784, 6.479, 8.822], [7.687, 3.846, 7.97], [4.573, 2.698, 8.082], [0.776, 7.925, 15.83], [4.676, 6.882, 10.027], [0.469, 8.68, 7.577], [9.09, 5.178, 6.332], [5.529, 7.508, 11.205], [5.279, 3.87, 8.997], [7.833, 1.669, 12.701], [10.352, 9.984, 6.801], [3.251, 2.052, 11.103], [6.087, 9.207, 14.684], [9.738, 0.863, 8.931], [1.507, 3.133, 13.106], [5.798, 6.813, 7.214], [10.002, 5.687, 10.5], [4.536, 1.378, 9.038], [9.944, 0.983, 7.331], [3.575, 8.362, 7.663], [7.966, 4.662, 13.392], [6.461, 5.6, 6.386], [3.4, -0.189, 12.666], [6.073, 9.755, 7.056], [4.706, 8.481, 14.372], [9.519, 5.755, 8.95], [6.605, 8.215, 6.904], [3.15, 3.108, 7.422], [6.627, 10.364, 8.472], [1.504, 2.949, 9.35], [10.481, 7.232, 7.06], [3.996, 0.114, 21.38], [7.792, 5.951, 17.765], [0.493, 6.835, 22.77], [0.491, 8.089, 21.187], [5.662, 1.49, 19.391], [5.742, 4.251, 21.669], [9.268, 9.181, 19.474], [0.496, 5.364, 21.382], [5.742, 2.876, 23.14], [7.49, 8.091, 21.187], [9.243, 4.252, 21.67], [3.995, 1.584, 22.771], [3.959, 1.186, 17.6], [0.523, 2.77, 19.073], [9.155, -0.265, 17.432], [9.202, 3.48, 19.455], [7.493, 5.366, 21.38], [5.826, 4.017, 19.547], [2.578, 4.186, 15.648], [0.496, 2.838, 21.19], [2.187, 6.751, 19.012], [5.671, 9.228, 19.442], [2.444, 5.217, 17.586], [0.501, 7.871, 19.178], [2.139, 0.2, 18.035], [2.245, 0.436, 23.197], [2.243, 2.877, 23.148], [0.535, 8.889, 17.241], [7.351, 2.664, 19.001], [9.238, 0.437, 23.197], [2.245, 5.687, 23.198], [7.885, 8.484, 17.336], [5.809, 6.729, 19.13], [5.835, 5.2, 17.659], [0.538, 3.137, 14.44], [5.742, 8.127, 23.145], [7.494, 0.119, 21.371], [3.993, 5.366, 21.378], [2.122, 9.319, 19.554], [9.241, -0.999, 21.67], [4.027, 2.65, 19.103], [5.742, 5.685, 23.196], [9.243, 5.687, 23.196], [3.999, 8.09, 21.185], [3.99, 2.839, 21.189], [2.243, -0.999, 21.67], [6.223, 5.844, 15.735], [0.095, 0.943, 18.277], [0.492, 0.114, 21.387], [4.038, 7.804, 18.94], [3.995, 6.835, 22.769], [9.806, 7.383, 15.378], [2.243, 8.128, 23.138], [7.493, 1.585, 22.766], [5.611, 0.036, 17.946], [2.263, 1.578, 19.413], [7.493, 2.843, 21.184], [5.748, 0.434, 23.194], [7.492, 6.836, 22.771], [9.242, 2.879, 23.141], [5.745, -1.001, 21.669], [4.093, 3.989, 17.66], [7.623, 0.813, 18.078], [7.936, 6.87, 15.993], [7.782, 7.495, 19.151], [5.893, -0.233, 15.9], [0.493, 1.587, 22.774], [7.37, 8.253, 14.701], [2.244, 4.249, 21.674], [9.238, 8.128, 23.142], [2.16, 4.088, 19.432], [0.706, 3.696, 17.205], [9.105, 0.409, 15.63], [1.352, 8.919, 14.697], [3.895, 6.231, 14.72], [3.352, -0.05, 15.156], [6.961, 3.417, 17.224], [4.686, 8.731, 12.373], [4.094, 6.434, 17.338], [7.278, 7.476, 10.752], [2.216, 8.769, 12.997], [1.664, 6.669, 16.27], [9.311, -0.952, 13.69], [9.085, 1.699, 11.329], [8.118, 2.718, 14.981], [1.767, 1.495, 16.243]]}, "run_times": ["melt and quench of 2 cells with the learned potential PET-MAD, 64 runs (158 atoms): 2,682 to 5,552 s each on 4 vCPUs (AMD EPYC, Intel Xeon).", "r²SCAN relaxation, 128 runs (158 atoms): 75 to 1,528 s each on 16 vCPUs (AMD EPYC, Intel Xeon).", "HSE06 single point, 4 runs (158 atoms): 374 to 922 s each on 16 vCPUs (AMD EPYC, Intel Xeon)."]}